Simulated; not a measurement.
{"series": "Ions by the loss of X from MoClX, in the gas", "what_changes": "the ligand X", "about": "These values are gathered from the members' own records, and the series may have further members that aren't given here. A pair of members is compared in the methods that have both. The methods disagree on it if two put it in opposite orders, each by more than any stated margin, and it's otherwise too close to tell if one is within that margin. Signs are counted likewise. A percentage is null where the mean size is within the margin. Agreement between methods doesn't show that they're right.", "quantities": [{"quantity": "the threshold at 0 K of dissociative attachment, with the electron on what is lost, in eV", "methods_and_checks": ["A threshold is the least energy that an electron has to bring for the parts at rest, with no barrier or resonance calculated, and a negative one means that the step gives out energy. Single points in PySCF, in a triple-zeta basis with diffuse functions (quadruple zeta for CCSD(T)), on ωB97X-D3(BJ) structures, with a shared spin–orbit shift and, unless the value is vertical, zero-point energy. A member may never have been made. Each ion has the lowest form that any start reached. Other isomers weren't searched for, and may lie lower. Thresholds of attachment aren't checked against measurements."], "members": [{"member": "e⁻ + MoCpCl → MoCl + Cp⁻ (X = Cp)", "ωB97M-V": 2.05, "PBE0-D3(BJ)": 2.0, "r²SCAN-D4": 1.91, "B2GP-PLYP-D3(BJ)": 2.29, "CCSD(T)": 2.22}, {"member": "e⁻ + MoHCl → MoCl + H⁻ (X = H)", "ωB97M-V": 1.71, "PBE0-D3(BJ)": 1.78, "r²SCAN-D4": 1.76, "B2GP-PLYP-D3(BJ)": 1.89, "CCSD(T)": 1.73}, {"member": "e⁻ + MoMeCl → MoCl + CH3⁻ (X = Me)", "ωB97M-V": 2.27, "PBE0-D3(BJ)": 2.37, "r²SCAN-D4": 2.35, "B2GP-PLYP-D3(BJ)": 2.37, "CCSD(T)": 2.26}, {"member": "e⁻ + MoEtCl → MoCl + C2H5⁻ (X = Et)", "note": "MoEtCl has 1 further Mo–H contact at a bonding distance (2.01 Å).", "ωB97M-V": 2.71, "PBE0-D3(BJ)": 2.84, "r²SCAN-D4": 2.81, "B2GP-PLYP-D3(BJ)": 2.87, "CCSD(T)": 2.78}, {"member": "e⁻ + MoFCl → MoCl + F⁻ (X = F)", "ωB97M-V": 1.77, "PBE0-D3(BJ)": 1.74, "r²SCAN-D4": 1.84, "B2GP-PLYP-D3(BJ)": 1.75, "CCSD(T)": 1.76}, {"member": "e⁻ + MoCl2 → MoCl + Cl⁻ (X = Cl)", "ωB97M-V": 0.35, "PBE0-D3(BJ)": 0.38, "r²SCAN-D4": 0.39, "B2GP-PLYP-D3(BJ)": 0.44, "CCSD(T)": 0.39}, {"member": "e⁻ + MoClBr → MoCl + Br⁻ (X = Br)", "ωB97M-V": 0.03, "PBE0-D3(BJ)": 0.06, "r²SCAN-D4": 0.06, "B2GP-PLYP-D3(BJ)": 0.16, "CCSD(T)": 0.05}, {"member": "e⁻ + MoClI → MoCl + I⁻ (X = I)", "ωB97M-V": -0.36, "PBE0-D3(BJ)": -0.31, "r²SCAN-D4": -0.32, "B2GP-PLYP-D3(BJ)": -0.16, "CCSD(T)": -0.31}, {"member": "e⁻ + MoCl(NH2) → MoCl + NH2⁻ (X = NH2, amido)", "ωB97M-V": 2.69, "PBE0-D3(BJ)": 2.77, "r²SCAN-D4": 2.76, "B2GP-PLYP-D3(BJ)": 2.78, "CCSD(T)": 2.72}, {"member": "e⁻ + MoCl(NMe2) → MoCl + NMe2⁻ (X = NMe2, dimethylamido)", "ωB97M-V": 2.46, "PBE0-D3(BJ)": 2.52, "r²SCAN-D4": 2.5, "B2GP-PLYP-D3(BJ)": 2.68, "CCSD(T)": 2.65}, {"member": "e⁻ + MoCl(OH) → MoCl + OH⁻ (X = OH, hydroxo)", "ωB97M-V": 2.33, "PBE0-D3(BJ)": 2.35, "r²SCAN-D4": 2.39, "B2GP-PLYP-D3(BJ)": 2.35, "CCSD(T)": 2.31}, {"member": "e⁻ + MoCl(OMe) → MoCl + OCH3⁻ (X = OMe, methoxo)", "ωB97M-V": 2.04, "PBE0-D3(BJ)": 2.03, "r²SCAN-D4": 2.07, "B2GP-PLYP-D3(BJ)": 2.17, "CCSD(T)": 2.12}, {"member": "e⁻ + MoCl(OEt) → MoCl + OEt⁻ (X = OEt, ethoxo)", "ωB97M-V": 1.96, "PBE0-D3(BJ)": 1.95, "r²SCAN-D4": 1.96, "B2GP-PLYP-D3(BJ)": 2.09, "CCSD(T)": 2.03}], "agreement": {"margin": 0.05, "all methods": {"on_each_member's_sign": {"agree": 12, "disagree": 0, "too_close_to_tell": 1}, "on_each_pair's_order": {"agree": 72, "disagree": 2, "too_close_to_tell": 4}}, "PBE0-D3(BJ) against ωB97M-V": {"on_each_member's_sign": {"agree": 12, "disagree": 0, "too_close_to_tell": 1}, "on_each_pair's_order": {"agree": 73, "disagree": 0, "too_close_to_tell": 5}, "mean_difference": 0.0362, "mean_absolute_difference_as_percent_of_the_mean_size": 2.9, "mean_absolute_difference_in_changes_between_members_as_percent_of_their_mean_size": 5.6}, "r²SCAN-D4 against ωB97M-V": {"on_each_member's_sign": {"agree": 12, "disagree": 0, "too_close_to_tell": 1}, "on_each_pair's_order": {"agree": 74, "disagree": 0, "too_close_to_tell": 4}, "mean_difference": 0.0362, "mean_absolute_difference_as_percent_of_the_mean_size": 3.3, "mean_absolute_difference_in_changes_between_members_as_percent_of_their_mean_size": 5.0}, "B2GP-PLYP-D3(BJ) against ωB97M-V": {"on_each_member's_sign": {"agree": 12, "disagree": 0, "too_close_to_tell": 1}, "on_each_pair's_order": {"agree": 74, "disagree": 1, "too_close_to_tell": 3}, "mean_difference": 0.128, "mean_absolute_difference_as_percent_of_the_mean_size": 7.5, "mean_absolute_difference_in_changes_between_members_as_percent_of_their_mean_size": 7.9}, "CCSD(T) against ωB97M-V": {"on_each_member's_sign": {"agree": 12, "disagree": 0, "too_close_to_tell": 1}, "on_each_pair's_order": {"agree": 73, "disagree": 0, "too_close_to_tell": 5}, "mean_difference": 0.0538, "mean_absolute_difference_as_percent_of_the_mean_size": 3.4, "mean_absolute_difference_in_changes_between_members_as_percent_of_their_mean_size": 6.5}}}, {"quantity": "the threshold at 0 K of dissociative ionisation, in eV", "methods_and_checks": ["A threshold is the least energy that an electron has to bring for the parts at rest, with no barrier or resonance calculated, and a negative one means that the step gives out energy. Single points in PySCF, in a triple-zeta basis with diffuse functions (quadruple zeta for CCSD(T)), on ωB97X-D3(BJ) structures, with a shared spin–orbit shift and, unless the value is vertical, zero-point energy. A member may never have been made. Each ion has the lowest form that any start reached. Other isomers weren't searched for, and may lie lower. The check that follows covers only the members that are marked as within it. On 16 measured thresholds of dissociative ionisation (of halomethanes, three hydrides and three carbonyls), ωB97M-V is off by a mean of 0.25 eV (2.1%), which passes the limit of 3% that was set beforehand, as do its trends."], "members": [{"member": "e⁻ + MoCpCl → MoCl⁺ + Cp + 2 e⁻ (X = Cp)", "ωB97M-V": 11.83, "PBE0-D3(BJ)": 11.87, "r²SCAN-D4": 11.91, "B2GP-PLYP-D3(BJ)": 12.16, "CCSD(T)": 12.18}, {"member": "e⁻ + MoHCl → MoCl⁺ + H + 2 e⁻ (X = H)", "ωB97M-V": 10.47, "PBE0-D3(BJ)": 10.5, "r²SCAN-D4": 10.75, "B2GP-PLYP-D3(BJ)": 10.43, "CCSD(T)": 10.59}, {"member": "e⁻ + MoMeCl → MoCl⁺ + CH3 + 2 e⁻ (X = Me)", "ωB97M-V": 10.32, "PBE0-D3(BJ)": 10.43, "r²SCAN-D4": 10.53, "B2GP-PLYP-D3(BJ)": 10.36, "CCSD(T)": 10.45}, {"member": "e⁻ + MoEtCl → MoCl⁺ + C2H5 + 2 e⁻ (X = Et)", "note": "MoEtCl has 1 further Mo–H contact at a bonding distance (2.01 Å).", "ωB97M-V": 10.46, "PBE0-D3(BJ)": 10.59, "r²SCAN-D4": 10.68, "B2GP-PLYP-D3(BJ)": 10.56, "CCSD(T)": 10.7}, {"member": "e⁻ + MoFCl → MoCl⁺ + F + 2 e⁻ (X = F)", "ωB97M-V": 13.1, "PBE0-D3(BJ)": 13.1, "r²SCAN-D4": 13.43, "B2GP-PLYP-D3(BJ)": 13.13, "CCSD(T)": 13.24}, {"member": "e⁻ + MoCl2 → MoCl⁺ + Cl + 2 e⁻ (X = Cl)", "ωB97M-V": 11.93, "PBE0-D3(BJ)": 12.03, "r²SCAN-D4": 12.27, "B2GP-PLYP-D3(BJ)": 11.99, "CCSD(T)": 12.06}, {"member": "e⁻ + MoClBr → MoCl⁺ + Br + 2 e⁻ (X = Br)", "ωB97M-V": 11.25, "PBE0-D3(BJ)": 11.46, "r²SCAN-D4": 11.7, "B2GP-PLYP-D3(BJ)": 11.43, "CCSD(T)": 11.46}, {"member": "e⁻ + MoClI → MoCl⁺ + I + 2 e⁻ (X = I)", "note": "The spin–orbit shift, which is only rough for a transition metal's ions, is 0.32 eV for this value.", "ωB97M-V": 10.56, "PBE0-D3(BJ)": 10.8, "r²SCAN-D4": 10.99, "B2GP-PLYP-D3(BJ)": 10.79, "CCSD(T)": 10.77}, {"member": "e⁻ + MoCl(NH2) → MoCl⁺ + NH2 + 2 e⁻ (X = NH2, amido)", "ωB97M-V": 11.35, "PBE0-D3(BJ)": 11.45, "r²SCAN-D4": 11.6, "B2GP-PLYP-D3(BJ)": 11.46, "CCSD(T)": 11.59}, {"member": "e⁻ + MoCl(NMe2) → MoCl⁺ + NMe2 + 2 e⁻ (X = NMe2, dimethylamido)", "note": "ωB97M-V is 0.38 eV from CCSD(T) for this value, so the main value is unsure.", "ωB97M-V": 10.92, "PBE0-D3(BJ)": 11.06, "r²SCAN-D4": 11.21, "B2GP-PLYP-D3(BJ)": 11.18, "CCSD(T)": 11.3}, {"member": "e⁻ + MoCl(OH) → MoCl⁺ + OH + 2 e⁻ (X = OH, hydroxo)", "ωB97M-V": 12.02, "PBE0-D3(BJ)": 12.07, "r²SCAN-D4": 12.31, "B2GP-PLYP-D3(BJ)": 12.12, "CCSD(T)": 12.23}, {"member": "e⁻ + MoCl(OMe) → MoCl⁺ + OCH3 + 2 e⁻ (X = OMe, methoxo)", "ωB97M-V": 11.5, "PBE0-D3(BJ)": 11.54, "r²SCAN-D4": 11.77, "B2GP-PLYP-D3(BJ)": 11.7, "CCSD(T)": 11.81}, {"member": "e⁻ + MoCl(OEt) → MoCl⁺ + OEt + 2 e⁻ (X = OEt, ethoxo)", "note": "OEt keeps 1 imaginary mode, of up to 64i cm⁻¹, which pushing the atoms that way didn't remove.", "ωB97M-V": 11.5, "PBE0-D3(BJ)": 11.55, "r²SCAN-D4": 11.77, "B2GP-PLYP-D3(BJ)": 11.73, "CCSD(T)": 11.83}], "agreement": {"margin": 0.05, "all methods": {"on_each_member's_sign": {"agree": 13, "disagree": 0}, "on_each_pair's_order": {"agree": 72, "disagree": 3, "too_close_to_tell": 3}}, "PBE0-D3(BJ) against ωB97M-V": {"on_each_member's_sign": {"agree": 13, "disagree": 0}, "on_each_pair's_order": {"agree": 74, "disagree": 0, "too_close_to_tell": 4}, "mean_difference": 0.0954, "mean_absolute_difference_as_percent_of_the_mean_size": 0.8, "mean_absolute_difference_in_changes_between_members_as_percent_of_their_mean_size": 8.9}, "r²SCAN-D4 against ωB97M-V": {"on_each_member's_sign": {"agree": 13, "disagree": 0}, "on_each_pair's_order": {"agree": 74, "disagree": 1, "too_close_to_tell": 3}, "mean_difference": 0.285, "mean_absolute_difference_as_percent_of_the_mean_size": 2.5, "mean_absolute_difference_in_changes_between_members_as_percent_of_their_mean_size": 11.5}, "B2GP-PLYP-D3(BJ) against ωB97M-V": {"on_each_member's_sign": {"agree": 13, "disagree": 0}, "on_each_pair's_order": {"agree": 73, "disagree": 1, "too_close_to_tell": 4}, "mean_difference": 0.141, "mean_absolute_difference_as_percent_of_the_mean_size": 1.3, "mean_absolute_difference_in_changes_between_members_as_percent_of_their_mean_size": 13.8}, "CCSD(T) against ωB97M-V": {"on_each_member's_sign": {"agree": 13, "disagree": 0}, "on_each_pair's_order": {"agree": 74, "disagree": 1, "too_close_to_tell": 3}, "mean_difference": 0.231, "mean_absolute_difference_as_percent_of_the_mean_size": 2.0, "mean_absolute_difference_in_changes_between_members_as_percent_of_their_mean_size": 11.4}}}, {"quantity": "the threshold at 0 K of dissociative attachment, with the electron on what remains, in eV", "methods_and_checks": ["A threshold is the least energy that an electron has to bring for the parts at rest, with no barrier or resonance calculated, and a negative one means that the step gives out energy. Single points in PySCF, in a triple-zeta basis with diffuse functions (quadruple zeta for CCSD(T)), on ωB97X-D3(BJ) structures, with a shared spin–orbit shift and, unless the value is vertical, zero-point energy. A member may never have been made. Each ion has the lowest form that any start reached. Other isomers weren't searched for, and may lie lower. Thresholds of attachment aren't checked against measurements."], "members": [{"member": "e⁻ + MoCpCl → MoCl⁻ + Cp (X = Cp)", "note": "The quintet of MoCl⁻ lies too close to its septet to be sure of its spin.", "ωB97M-V": 2.71, "PBE0-D3(BJ)": 2.6, "r²SCAN-D4": 2.42, "B2GP-PLYP-D3(BJ)": 3.05, "CCSD(T)": 2.81}, {"member": "e⁻ + MoHCl → MoCl⁻ + H (X = H)", "note": "The quintet of MoCl⁻ lies too close to its septet to be sure of its spin.", "ωB97M-V": 1.35, "PBE0-D3(BJ)": 1.22, "r²SCAN-D4": 1.26, "B2GP-PLYP-D3(BJ)": 1.32, "CCSD(T)": 1.22}, {"member": "e⁻ + MoMeCl → MoCl⁻ + CH3 (X = Me)", "note": "The quintet of MoCl⁻ lies too close to its septet to be sure of its spin.", "ωB97M-V": 1.2, "PBE0-D3(BJ)": 1.16, "r²SCAN-D4": 1.05, "B2GP-PLYP-D3(BJ)": 1.25, "CCSD(T)": 1.08}, {"member": "e⁻ + MoEtCl → MoCl⁻ + C2H5 (X = Et)", "note": "MoEtCl has 1 further Mo–H contact at a bonding distance (2.01 Å). The quintet of MoCl⁻ lies too close to its septet to be sure of its spin.", "ωB97M-V": 1.34, "PBE0-D3(BJ)": 1.31, "r²SCAN-D4": 1.2, "B2GP-PLYP-D3(BJ)": 1.45, "CCSD(T)": 1.33}, {"member": "e⁻ + MoFCl → MoCl⁻ + F (X = F)", "note": "The quintet of MoCl⁻ lies too close to its septet to be sure of its spin.", "ωB97M-V": 3.98, "PBE0-D3(BJ)": 3.82, "r²SCAN-D4": 3.95, "B2GP-PLYP-D3(BJ)": 4.02, "CCSD(T)": 3.87}, {"member": "e⁻ + MoCl2 → MoCl⁻ + Cl (X = Cl)", "note": "The quintet of MoCl⁻ lies too close to its septet to be sure of its spin.", "ωB97M-V": 2.82, "PBE0-D3(BJ)": 2.76, "r²SCAN-D4": 2.79, "B2GP-PLYP-D3(BJ)": 2.88, "CCSD(T)": 2.69}, {"member": "e⁻ + MoClBr → MoCl⁻ + Br (X = Br)", "note": "The quintet of MoCl⁻ lies too close to its septet to be sure of its spin.", "ωB97M-V": 2.14, "PBE0-D3(BJ)": 2.18, "r²SCAN-D4": 2.21, "B2GP-PLYP-D3(BJ)": 2.32, "CCSD(T)": 2.09}, {"member": "e⁻ + MoClI → MoCl⁻ + I (X = I)", "note": "The quintet of MoCl⁻ lies too close to its septet to be sure of its spin.", "ωB97M-V": 1.44, "PBE0-D3(BJ)": 1.52, "r²SCAN-D4": 1.5, "B2GP-PLYP-D3(BJ)": 1.68, "CCSD(T)": 1.4}, {"member": "e⁻ + MoCl(NH2) → MoCl⁻ + NH2 (X = NH2, amido)", "note": "The quintet of MoCl⁻ lies too close to its septet to be sure of its spin.", "ωB97M-V": 2.24, "PBE0-D3(BJ)": 2.17, "r²SCAN-D4": 2.11, "B2GP-PLYP-D3(BJ)": 2.35, "CCSD(T)": 2.22}, {"member": "e⁻ + MoCl(NMe2) → MoCl⁻ + NMe2 (X = NMe2, dimethylamido)", "note": "The quintet of MoCl⁻ lies too close to its septet to be sure of its spin.", "ωB97M-V": 1.8, "PBE0-D3(BJ)": 1.78, "r²SCAN-D4": 1.73, "B2GP-PLYP-D3(BJ)": 2.07, "CCSD(T)": 1.93}, {"member": "e⁻ + MoCl(OH) → MoCl⁻ + OH (X = OH, hydroxo)", "note": "The quintet of MoCl⁻ lies too close to its septet to be sure of its spin.", "ωB97M-V": 2.91, "PBE0-D3(BJ)": 2.79, "r²SCAN-D4": 2.83, "B2GP-PLYP-D3(BJ)": 3.01, "CCSD(T)": 2.86}, {"member": "e⁻ + MoCl(OMe) → MoCl⁻ + OCH3 (X = OMe, methoxo)", "note": "The quintet of MoCl⁻ lies too close to its septet to be sure of its spin.", "ωB97M-V": 2.38, "PBE0-D3(BJ)": 2.27, "r²SCAN-D4": 2.28, "B2GP-PLYP-D3(BJ)": 2.59, "CCSD(T)": 2.44}, {"member": "e⁻ + MoCl(OEt) → MoCl⁻ + OEt (X = OEt, ethoxo)", "note": "The quintet of MoCl⁻ lies too close to its septet to be sure of its spin. OEt keeps 1 imaginary mode, of up to 64i cm⁻¹, which pushing the atoms that way didn't remove.", "ωB97M-V": 2.38, "PBE0-D3(BJ)": 2.27, "r²SCAN-D4": 2.28, "B2GP-PLYP-D3(BJ)": 2.62, "CCSD(T)": 2.46}], "agreement": {"margin": 0.05, "all methods": {"on_each_member's_sign": {"agree": 13, "disagree": 0}, "on_each_pair's_order": {"agree": 72, "disagree": 3, "too_close_to_tell": 3}}, "PBE0-D3(BJ) against ωB97M-V": {"on_each_member's_sign": {"agree": 13, "disagree": 0}, "on_each_pair's_order": {"agree": 74, "disagree": 0, "too_close_to_tell": 4}, "mean_difference": -0.0646, "mean_absolute_difference_as_percent_of_the_mean_size": 3.8, "mean_absolute_difference_in_changes_between_members_as_percent_of_their_mean_size": 8.8}, "r²SCAN-D4 against ωB97M-V": {"on_each_member's_sign": {"agree": 13, "disagree": 0}, "on_each_pair's_order": {"agree": 74, "disagree": 1, "too_close_to_tell": 3}, "mean_difference": -0.0831, "mean_absolute_difference_as_percent_of_the_mean_size": 4.7, "mean_absolute_difference_in_changes_between_members_as_percent_of_their_mean_size": 11.3}, "B2GP-PLYP-D3(BJ) against ωB97M-V": {"on_each_member's_sign": {"agree": 13, "disagree": 0}, "on_each_pair's_order": {"agree": 73, "disagree": 1, "too_close_to_tell": 4}, "mean_difference": 0.148, "mean_absolute_difference_as_percent_of_the_mean_size": 6.9, "mean_absolute_difference_in_changes_between_members_as_percent_of_their_mean_size": 13.9}, "CCSD(T) against ωB97M-V": {"on_each_member's_sign": {"agree": 13, "disagree": 0}, "on_each_pair's_order": {"agree": 74, "disagree": 1, "too_close_to_tell": 3}, "mean_difference": -0.0223, "mean_absolute_difference_as_percent_of_the_mean_size": 3.6, "mean_absolute_difference_in_changes_between_members_as_percent_of_their_mean_size": 11.6}}}]}